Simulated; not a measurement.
{"material": "amorphous Ti₆₇W₂₄Si₉ oxide", "nominal_atomic_percent": {"O": 69.14, "Si": 2.78, "Ti": 20.68, "W": 7.41}, "how_its_cells_were_made": "The learned potential PET-MAD-S 1.6 cooled 6 melts of about 99 atoms (starting temperature 2700 to 3100 K) at 60 to 68 K/ps, with its pressure corrected to DFT's, to 45% of their starting temperature, and then to 300 K in a few ps. VASP, in r²SCAN+rVV10 without spin, then relaxed each glass's atoms and volume at 0 K. Springs kept the hot anions from pairing. So fast a quench leaves more disorder than a real glass has, and the composition may really crystallise or unmix.", "cell": "Number 4 of 6. One cell's values scatter about the glass's.", "atoms_in_the_cell": {"O": 67, "Si": 3, "Ti": 20, "W": 7}, "structure": {"method": "A learned potential's quench, last relaxed in r²SCAN+rVV10 by our DFT code.", "cubic_cell_side_angstrom": 10.962, "positions_angstrom": {"O": [[3.53, 9.68, 1.75], [8.32, 8.67, 7.32], [7.61, 1.64, 0.03], [3.19, 9.01, 5.67], [10.19, 10.5, 7.3], [1.48, 0.14, 3.26], [9.77, 2.76, 9.97], [0.55, 9.05, 5.74], [6.68, 4.71, 10.95], [9.35, 0.08, 10.07], [8.61, 10.94, 1.92], [8.98, 5.38, 9.75], [5.5, 9.03, 6.96], [0.46, 1.23, 0.79], [1.49, 3.56, 3.18], [3.17, 4.78, 5.0], [1.08, 8.41, 8.3], [6.05, 10.69, 0.79], [3.52, 7.39, 7.69], [1.67, 4.4, 7.16], [2.68, 3.43, 10.79], [10.9, 4.75, 5.12], [6.64, 5.83, 2.82], [4.4, 4.29, 7.11], [6.95, 10.27, 9.31], [3.3, 2.07, 4.82], [2.87, 1.64, 2.02], [9.75, 8.24, 3.0], [6.74, 3.71, 8.54], [0.97, 2.04, 8.9], [5.85, 2.64, 4.12], [9.66, 10.66, 4.61], [5.05, 2.81, 1.58], [9.91, 8.35, 9.35], [8.13, 2.94, 5.11], [7.79, 5.89, 7.34], [3.52, 10.1, 8.17], [4.49, 6.11, 0.3], [0.72, 6.17, 2.81], [5.53, 2.09, 6.56], [0.94, 9.43, 0.95], [1.69, 8.47, 3.47], [3.08, 5.29, 8.93], [8.3, 9.0, 0.28], [0.93, 10.64, 9.55], [2.24, 7.46, 10.38], [7.63, 3.42, 2.27], [10.78, 7.33, 0.44], [8.51, 5.61, 4.55], [1.72, 0.4, 6.77], [3.14, 0.54, 10.77], [7.06, 0.2, 4.08], [5.43, 6.13, 8.73], [5.88, 4.88, 5.06], [4.67, 8.47, 9.97], [7.48, 8.43, 4.04], [5.15, 2.32, 10.08], [7.41, 0.33, 6.73], [10.22, 6.84, 6.75], [3.3, 2.23, 8.32], [7.21, 7.01, 10.15], [0.52, 4.63, 9.58], [8.37, 6.67, 1.42], [1.87, 6.73, 5.49], [5.85, 8.01, 1.5], [9.74, 4.07, 7.61], [0.51, 1.75, 5.0]], "Si": [[9.98, 4.2, 9.2], [1.85, 8.32, 5.06], [3.86, 8.9, 7.15]], "Ti": [[0.1, 10.92, 5.85], [2.34, 0.54, 8.37], [6.49, 6.31, 1.06], [2.12, 10.78, 1.55], [6.94, 1.6, 5.23], [2.94, 5.57, 6.8], [0.68, 8.59, 10.13], [4.65, 3.62, 5.31], [10.46, 8.56, 7.47], [8.4, 10.03, 3.61], [1.33, 5.19, 4.18], [8.2, 6.98, 3.34], [1.93, 3.76, 8.88], [9.0, 7.33, 10.7], [7.19, 4.14, 3.96], [6.72, 3.05, 0.79], [9.53, 5.31, 6.24], [5.08, 2.86, 8.11], [0.38, 7.89, 2.25], [4.92, 9.25, 0.69]], "W": [[10.8, 1.17, 10.13], [7.83, 10.77, 0.32], [7.08, 5.47, 8.89], [1.86, 1.91, 3.83], [7.03, 9.81, 7.61], [3.82, 6.82, 9.8], [3.78, 2.18, 0.37]]}}, "density": {"method": "The volume that VASP's r²SCAN+rVV10 gave after the learned potential's quench.", "known_error": "It was 4% from the measured density (root mean square) in 45 oxide glasses and dense films.", "g_per_cm3": 4.29}, "thermal_conductivity": {"method": "Calculated by the harmonic theory of Allen and Feldman, in r²SCAN+rVV10 without spin, by our plane-wave PAW DFT code. That relaxed the cell's atoms again at its volume, to 0.003 eV/Å, and found its force constants by perturbation theory, at 500 eV and Γ. They were interpolated to 4×4×4 wavevectors, with the long-ranged forces of the Born charges. A mode's diffusivity sums its couplings to the others by the heat flux, and we gave that sum's delta function a Gaussian's standard deviation of 1.3 meV, which is four spacings of the lower half of the modes. The modes have Bose–Einstein statistics, and the structure is frozen at every temperature. Anharmonicity, the long free paths of sound waves, any electrons' heat and a film's interfaces are left out.", "known_error": "It usually reads low, and it failed its check on films. For about 55 bulk oxide glasses at room temperature, it gave a median 0.8 of the measured value, and 0.65 to 1.1 for eight in ten. About a quarter of those were measured as diffusivities, which we multiplied by our own heat capacities. For 19 oxide and nitride films the median was 0.8 too, but that range was 0.5 to 1.6, and it predicted the changes between one laboratory's films no better than assuming none. In–Zn and In–Ga–Zn oxides read 0.45 to 0.75, and no oxide of Hf or Zr could be checked. Other temperatures are nearly unchecked, and the cold values can be much lower still, as Si₃N₄'s was at 100 K.", "at_300_k_w_per_m_k": 0.771, "along_x_y_and_z_at_300_k_w_per_m_k": [0.741, 0.838, 0.734], "by_temperature_w_per_m_k": {"100 K": 0.369, "150 K": 0.517, "200 K": 0.626, "250 K": 0.709, "300 K": 0.771, "400 K": 0.855, "500 K": 0.905, "600 K": 0.936}}, "dielectric_response": {"method": "Perturbation theory in r²SCAN+rVV10 by our DFT code, on a shifted 2×2×2 mesh, with the ions' part from the harmonic modes at Γ. One soft mode can dominate that part in a cell.", "known_error": "These weren't themselves checked against measurements. In 356 oxide cells both constants were a median 2% above those of a method in VASP, whose static constant erred by about 25% against measured oxides. That one was 1.6 to 1.8 times too high for five of nine films with much La or Zr, and only 0.4 to 0.6 of the four highest measured constants, those of Nb₂O₅, SrTa₂O₆, LaLuO₃ and a bismuth borate.", "electronic_dielectric_constant": 4.31, "static_dielectric_constant": 16.4, "mean_born_charges_e": {"O": -2.32, "Si": 4.01, "Ti": 5.05, "W": 6.09}}, "run_times": ["r²SCAN+rVV10 relaxation, perturbation theory with a field and Allen–Feldman sums in our DFT code (97 atoms): 520 s on 16 vCPUs (AMD EPYC)."]}